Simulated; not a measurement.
{"formula": "CuGa2", "space_group": "P4/mmm", "property": "vacancy", "of": {"defect": "Ga vacancy", "charge": 0}, "method": {"name": "r²SCAN supercell, relaxed in a fixed cell", "program": "dft", "known_error": "In 25 pure metals the vacancy's energy was 0.3 eV from the measured one on average and up to 1.1 eV off; no alloy or metallic compound was checked, and of magnetic compounds only two oxides, whose O vacancies were 0.3 and 0.9 eV too high."}, "notes": ["It is in a supercell of 48 atoms that repeats every 9.8 Å.", "In the compound the chemical potential of Ga is at most its element's, and wherever it is lower, the vacancy costs less by as much.", "The remaining notes are on the crystal's structure and ground state.", "A real form can lie above another if it is made at high pressure or temperature. DFT can also misrank two forms, as r²SCAN puts rutile above anatase, and hcp Co above bcc."], "values": {"formation_energy_with_its_atom_put_in_its_element_eV": 0.95, "the_same_with_no_atom_moved_eV": 1.11, "element_as": "α-Ga (space group Cmce)", "change_of_net_moment_muB": 0.0}, "structure": {"cell": {"a": 2.815, "c": 5.749}, "sites": [["Cu", "1a", 0, 0, 0], ["Ga", "2h", 0.5, 0.5, 0.2833]], "relaxed_in": "r²SCAN", "starting_structure": "a measured one from the Crystallography Open Database"}, "ground_state": {"method": "r²SCAN", "program": "dft", "energy_above_hull_meV_per_atom": 20, "magnetic_order": "none"}, "notes_on_the_results": {"notes": ["Relaxing moves the nearest atoms: 5 Ga by 0.12 Å inwards; 4 Cu by under 0.01 Å.", "A learned potential (PET-OMat) gave DFT its first guess. It also pushed the atoms around this vacancy to look for other minima, and the lowest that it reached in that way led DFT to the same energy as another starting structure.", "The remaining notes are on the crystal's structure and ground state.", "The crystal lies 20 meV per atom above another structure of this formula, one built by analogy with a form of CuAl₂, in space group Fm-3m."]}, "run_times": {"this_property": ["The learned potential PET-OMat, relaxations of a supercell with a vacancy (47 atoms, 1 defect position): 52 s on 16 vCPUs (AMD EPYC).", "r²SCAN relaxation in a fixed cell, 3 runs (3×3×3 k-mesh): from 15 s (48 atoms, 4 steps) to 98 s (47 atoms, 8 steps) on 16 vCPUs, summing to 2.2 min.", "r²SCAN single point, 5 runs (47 atoms): from 23 s (3×3×3 k-mesh, spin-polarised) to 1.9 min (192 k-points) on 16 vCPUs, summing to 4.2 min.", "r²SCAN single point, 3 runs: from 4 s (3 atoms, 432 k-points) to 41 s (47 atoms, 3×3×3 k-mesh) on 4 vCPUs (Intel Xeon), summing to 58 s.", "Together these used 2.0 vCPU-hours.", "Its runs, timed or not, include those on the perfect crystal, but not any shared ones behind its element's energy."]}}